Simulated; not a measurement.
{"material": "amorphous Zr₀.₈La₀.₂O₁.₆₃N₀.₁₈ on GaN", "family": "amorphous insulators on GaN and silicon carbide", "design": {"channel": "GaN", "host": "Zr", "guest": "La", "share": 0.2, "nitrogen": 0.1}, "what": "one periodic stack of amorphous Zr₀.₈La₀.₂O₁.₆₃N₀.₁₈ and GaN(0001), with two interfaces", "formula": "Ga120La7Zr28H18N127O65", "method": "Quenched from the melt with the learned potential PET-MAD, and partly relaxed in r²SCAN with the channel's inner planes held. The barriers use this stack's line-up, HSE06 edges for the channel, and dielectric-dependent PBE0 edges for the vibrating glass. The channel is two mirrored halves, whose backs are capped with hydrogen and face each other across a gap.", "check_against_measurements": {"summary": "Barriers for holes were compared with 18 photoemission values from three groups, mostly of simple oxides on GaN. A change of insulator within one group's values was 0.63 eV off, against 1.03 eV for predicting no change, but among the metal oxides alone it was hardly better than predicting no change. Barriers for electrons failed the same check (1.6 eV off, no better than no change), and oxynitrides, the interface's own dipole and the other properties are unchecked.", "properties": {"barrier for holes": {"bar": "missed, with an error in a change of 0.63 eV, where 0.5 was allowed and predicting no change gives 1.03", "least_change_taken_as_resolved": "0.65 eV"}}, "failed": {"barrier for electrons": "an error in a change of 1.63 eV, against a bar of 0.50 and 1.60 for predicting no change"}}, "known_limit": "Against 12 measured cases on GaN and SiC, ten of this method's conduction edges were within about 0.8 eV, as often high as low. MgO's was about 3 eV too low, and that of an oxide of Al and Ti 1.5 eV too high. So a change in the barrier for electrons between insulators was no better than predicting none.", "caveats": ["By our own rule, a cell is partly crystallised if its cations' strongest Bragg peak is over half a perfect crystal's. Glassy ones have 0.15 to 0.4 of it, and some lie between.", "The hybrid's gaps of these glasses can miss those of real films by about 2 eV either way. Silica's is 9.9 eV against a measured 8.9 (Afanas'ev and Stesmans, 2000), and MgO's barriers on GaN are 2.3 eV for holes and 0.1 for electrons, against a measured 1.2 and 2.8 (Supardan and colleagues, 2019)."], "against_photoemission": "This very pair wasn't compared. In the check's ZrO₂ on GaN, the insulator's conduction edge over the channel's valence edge is 0.32 eV below one group's measured value, and the barrier for holes is 0.75 eV above one group's measured value. Nitrogen moves the valence edge, and this design may miss by another amount.", "quench_ps": 13.8, "partly_crystallised": false, "strongest_bragg_peak_of_the_cations": 0.308, "barriers_ev": {"electrons": 0.843, "holes": 0.621}, "r2scan_gap_at_one_k_point_ev": 2.317, "largest_force_left_ev_angstrom": 0.2, "structure_from_learned_potential": {"lattice_angstrom": [[9.567, 5.524, 0.0], [-9.567, 5.524, 0.0], [0.0, 0.0, 44.847]], "sites_fractional": [["Ga", 0.9998, 0.4974, 0.624], ["Ga", 0.169, 0.8342, 0.6246], ["Ga", 0.001, 0.0005, 0.6269], ["Ga", 0.1662, 0.3326, 0.626], ["Ga", 0.3372, 0.6654, 0.6224], ["Ga", 0.3351, 0.1666, 0.6254], ["Ga", 0.5009, 0.4991, 0.6263], ["Ga", 0.6656, 0.8309, 0.627], ["Ga", 0.5012, 0.0018, 0.626], ["Ga", 0.6644, 0.3304, 0.6262], ["Ga", 0.8338, 0.6682, 0.6242], ["Ga", 0.833, 0.1656, 0.6265], ["N", 0.1671, 0.6647, 0.6109], ["N", 0.3358, 0.0004, 0.6108], ["N", 0.1673, 0.1656, 0.6119], ["N", 0.333, 0.4962, 0.6109], ["N", 0.5028, 0.8357, 0.6115], ["N", 0.5, 0.3333, 0.6114], ["N", 0.6663, 0.6672, 0.6114], ["N", 0.833, 0.9976, 0.6125], ["N", 0.6684, 0.1667, 0.6114], ["N", 0.8332, 0.4991, 0.6115], ["N", 0.0014, 0.8351, 0.6114], ["N", 0.9981, 0.3312, 0.6113], ["Ga", 0.1665, 0.6665, 0.5672], ["Ga", 0.3342, 0.0004, 0.5676], ["Ga", 0.1668, 0.1663, 0.5681], ["Ga", 0.3332, 0.4985, 0.5675], ["Ga", 0.5014, 0.8347, 0.5677], ["Ga", 0.5, 0.3335, 0.5679], ["Ga", 0.6662, 0.6669, 0.5678], ["Ga", 0.8333, 0.9994, 0.5684], ["Ga", 0.6672, 0.1668, 0.568], ["Ga", 0.8329, 0.4995, 0.5677], ["Ga", 0.0002, 0.8341, 0.5677], ["Ga", 0.9996, 0.3326, 0.5677], ["N", 0.0, 0.5, 0.5534], ["N", 0.1667, 0.8333, 0.5534], ["N", 0.0, 0.0, 0.5534], ["N", 0.1667, 0.3333, 0.5534], ["N", 0.3333, 0.6667, 0.5534], ["N", 0.3333, 0.1667, 0.5534], ["N", 0.5, 0.5, 0.5534], ["N", 0.6667, 0.8333, 0.5534], ["N", 0.5, 0.0, 0.5534], ["N", 0.6667, 0.3333, 0.5534], ["N", 0.8333, 0.6667, 0.5534], ["N", 0.8333, 0.1667, 0.5534], ["Ga", 0.0, 0.5, 0.5098], ["Ga", 0.1667, 0.8333, 0.5098], ["Ga", 0.0, 0.0, 0.5098], ["Ga", 0.1667, 0.3333, 0.5098], ["Ga", 0.3333, 0.6667, 0.5098], ["Ga", 0.3333, 0.1667, 0.5098], ["Ga", 0.5, 0.5, 0.5098], ["Ga", 0.6667, 0.8333, 0.5098], ["Ga", 0.5, 0.0, 0.5098], ["Ga", 0.6667, 0.3333, 0.5098], ["Ga", 0.8333, 0.6667, 0.5098], ["Ga", 0.8333, 0.1667, 0.5098], ["N", 0.1667, 0.6667, 0.4955], ["N", 0.3333, 1.0, 0.4955], ["N", 0.1667, 0.1667, 0.4955], ["N", 0.3333, 0.5, 0.4955], ["N", 0.5, 0.8333, 0.4955], ["N", 0.5, 0.3333, 0.4955], ["N", 0.6667, 0.6667, 0.4955], ["N", 0.8333, 1.0, 0.4955], ["N", 0.6667, 0.1667, 0.4955], ["N", 0.8333, 0.5, 0.4955], ["N", 0.0, 0.8333, 0.4955], ["N", 1.0, 0.3333, 0.4955], ["Ga", 0.1667, 0.6667, 0.4519], ["Ga", 0.3333, 1.0, 0.4519], ["Ga", 0.1667, 0.1667, 0.4519], ["Ga", 0.3333, 0.5, 0.4519], ["Ga", 0.5, 0.8333, 0.4519], ["Ga", 0.5, 0.3333, 0.4519], ["Ga", 0.6667, 0.6667, 0.4519], ["Ga", 0.8333, 1.0, 0.4519], ["Ga", 0.6667, 0.1667, 0.4519], ["Ga", 0.8333, 0.5, 0.4519], ["Ga", 0.0, 0.8333, 0.4519], ["Ga", 1.0, 0.3333, 0.4519], ["N", 0.0, 0.5, 0.4376], ["N", 0.1667, 0.8333, 0.4376], ["N", 0.0, 0.0, 0.4376], ["N", 0.1667, 0.3333, 0.4376], ["N", 0.3333, 0.6667, 0.4376], ["N", 0.3333, 0.1667, 0.4376], ["N", 0.5, 0.5, 0.4376], ["N", 0.6667, 0.8333, 0.4376], ["N", 0.5, 0.0, 0.4376], ["N", 0.6667, 0.3333, 0.4376], ["N", 0.8333, 0.6667, 0.4376], ["N", 0.8333, 0.1667, 0.4376], ["Ga", 0.0, 0.5, 0.394], ["Ga", 0.1667, 0.8333, 0.394], ["Ga", 0.0, 0.0, 0.394], ["Ga", 0.1667, 0.3333, 0.394], ["Ga", 0.3333, 0.6667, 0.394], ["Ga", 0.3333, 0.1667, 0.394], ["Ga", 0.5, 0.5, 0.394], ["Ga", 0.6667, 0.8333, 0.394], ["Ga", 0.5, 0.0, 0.394], ["Ga", 0.6667, 0.3333, 0.394], ["Ga", 0.8333, 0.6667, 0.394], ["Ga", 0.8333, 0.1667, 0.394], ["N", 0.1667, 0.6667, 0.3797], ["N", 0.3333, 1.0, 0.3797], ["N", 0.1667, 0.1667, 0.3797], ["N", 0.3333, 0.5, 0.3797], ["N", 0.5, 0.8333, 0.3797], ["N", 0.5, 0.3333, 0.3797], ["N", 0.6667, 0.6667, 0.3797], ["N", 0.8333, 1.0, 0.3797], ["N", 0.6667, 0.1667, 0.3797], ["N", 0.8333, 0.5, 0.3797], ["N", 0.0, 0.8333, 0.3797], ["N", 1.0, 0.3333, 0.3797], ["H", 0.3333, 1.0, 0.357], ["H", 0.1667, 0.1667, 0.357], ["H", 0.3333, 0.5, 0.357], ["H", 0.5, 0.8333, 0.357], ["H", 0.6667, 0.6667, 0.357], ["H", 0.6667, 0.1667, 0.357], ["H", 0.8333, 0.5, 0.357], ["H", 0.0, 0.8333, 0.357], ["H", 1.0, 0.3333, 0.357], ["Ga", 0.9933, 0.4992, 0.0005], ["Ga", 0.1585, 0.831, 0.9974], ["Ga", 0.9957, 0.9995, 0.0006], ["Ga", 0.1667, 0.3462, 0.0012], ["Ga", 0.3339, 0.6677, 0.0029], ["Ga", 0.3302, 0.1636, 0.999], ["Ga", 0.4963, 0.4972, 0.0003], ["Ga", 0.6658, 0.8304, 0.0021], ["Ga", 0.4965, 0.9958, 0.9994], ["Ga", 0.6613, 0.3304, 0.0005], ["Ga", 0.828, 0.6645, 0.0007], ["Ga", 0.8324, 0.1658, 0.0005], ["N", 0.1625, 0.6666, 0.0136], ["N", 0.3283, 0.9953, 0.013], ["N", 0.1647, 0.1716, 0.0122], ["N", 0.3347, 0.5024, 0.0159], ["N", 0.5, 0.8348, 0.0154], ["N", 0.4955, 0.3288, 0.0146], ["N", 0.6626, 0.6617, 0.0152], ["N", 0.8312, 0.9999, 0.0149], ["N", 0.6627, 0.1639, 0.0137], ["N", 0.8274, 0.4976, 0.0145], ["N", 0.9957, 0.8324, 0.0142], ["N", 0.9952, 0.3344, 0.015], ["Ga", 0.1658, 0.6672, 0.0576], ["Ga", 0.3325, 0.999, 0.057], ["Ga", 0.1669, 0.1675, 0.0571], ["Ga", 0.3341, 0.5002, 0.0588], ["Ga", 0.5004, 0.8341, 0.0585], ["Ga", 0.4994, 0.3326, 0.0578], ["Ga", 0.6661, 0.6655, 0.0583], ["Ga", 0.8333, 0.0002, 0.0582], ["Ga", 0.6661, 0.1662, 0.0576], ["Ga", 0.8325, 0.4996, 0.058], ["Ga", 0.0, 0.8331, 0.0577], ["Ga", 0.9993, 0.3335, 0.0583], ["N", 0.0, 0.5, 0.0722], ["N", 0.1667, 0.8333, 0.0722], ["N", 0.0, 0.0, 0.0722], ["N", 0.1667, 0.3333, 0.0722], ["N", 0.3333, 0.6667, 0.0722], ["N", 0.3333, 0.1667, 0.0722], ["N", 0.5, 0.5, 0.0722], ["N", 0.6667, 0.8333, 0.0722], ["N", 0.5, 0.0, 0.0722], ["N", 0.6667, 0.3333, 0.0722], ["N", 0.8333, 0.6667, 0.0722], ["N", 0.8333, 0.1667, 0.0722], ["Ga", 0.0, 0.5, 0.1158], ["Ga", 0.1667, 0.8333, 0.1158], ["Ga", 0.0, 0.0, 0.1158], ["Ga", 0.1667, 0.3333, 0.1158], ["Ga", 0.3333, 0.6667, 0.1158], ["Ga", 0.3333, 0.1667, 0.1158], ["Ga", 0.5, 0.5, 0.1158], ["Ga", 0.6667, 0.8333, 0.1158], ["Ga", 0.5, 0.0, 0.1158], ["Ga", 0.6667, 0.3333, 0.1158], ["Ga", 0.8333, 0.6667, 0.1158], ["Ga", 0.8333, 0.1667, 0.1158], ["N", 0.1667, 0.6667, 0.1301], ["N", 0.3333, 1.0, 0.1301], ["N", 0.1667, 0.1667, 0.1301], ["N", 0.3333, 0.5, 0.1301], ["N", 0.5, 0.8333, 0.1301], ["N", 0.5, 0.3333, 0.1301], ["N", 0.6667, 0.6667, 0.1301], ["N", 0.8333, 1.0, 0.1301], ["N", 0.6667, 0.1667, 0.1301], ["N", 0.8333, 0.5, 0.1301], ["N", 0.0, 0.8333, 0.1301], ["N", 1.0, 0.3333, 0.1301], ["Ga", 0.1667, 0.6667, 0.1737], ["Ga", 0.3333, 1.0, 0.1737], ["Ga", 0.1667, 0.1667, 0.1737], ["Ga", 0.3333, 0.5, 0.1737], ["Ga", 0.5, 0.8333, 0.1737], ["Ga", 0.5, 0.3333, 0.1737], ["Ga", 0.6667, 0.6667, 0.1737], ["Ga", 0.8333, 1.0, 0.1737], ["Ga", 0.6667, 0.1667, 0.1737], ["Ga", 0.8333, 0.5, 0.1737], ["Ga", 0.0, 0.8333, 0.1737], ["Ga", 1.0, 0.3333, 0.1737], ["N", 0.0, 0.5, 0.188], ["N", 0.1667, 0.8333, 0.188], ["N", 0.0, 0.0, 0.188], ["N", 0.1667, 0.3333, 0.188], ["N", 0.3333, 0.6667, 0.188], ["N", 0.3333, 0.1667, 0.188], ["N", 0.5, 0.5, 0.188], ["N", 0.6667, 0.8333, 0.188], ["N", 0.5, 0.0, 0.188], ["N", 0.6667, 0.3333, 0.188], ["N", 0.8333, 0.6667, 0.188], ["N", 0.8333, 0.1667, 0.188], ["Ga", 0.0, 0.5, 0.2316], ["Ga", 0.1667, 0.8333, 0.2316], ["Ga", 0.0, 0.0, 0.2316], ["Ga", 0.1667, 0.3333, 0.2316], ["Ga", 0.3333, 0.6667, 0.2316], ["Ga", 0.3333, 0.1667, 0.2316], ["Ga", 0.5, 0.5, 0.2316], ["Ga", 0.6667, 0.8333, 0.2316], ["Ga", 0.5, 0.0, 0.2316], ["Ga", 0.6667, 0.3333, 0.2316], ["Ga", 0.8333, 0.6667, 0.2316], ["Ga", 0.8333, 0.1667, 0.2316], ["N", 0.1667, 0.6667, 0.2459], ["N", 0.3333, 1.0, 0.2459], ["N", 0.1667, 0.1667, 0.2459], ["N", 0.3333, 0.5, 0.2459], ["N", 0.5, 0.8333, 0.2459], ["N", 0.5, 0.3333, 0.2459], ["N", 0.6667, 0.6667, 0.2459], ["N", 0.8333, 1.0, 0.2459], ["N", 0.6667, 0.1667, 0.2459], ["N", 0.8333, 0.5, 0.2459], ["N", 0.0, 0.8333, 0.2459], ["N", 1.0, 0.3333, 0.2459], ["H", 0.3333, 1.0, 0.2687], ["H", 0.1667, 0.1667, 0.2687], ["H", 0.3333, 0.5, 0.2687], ["H", 0.5, 0.8333, 0.2687], ["H", 0.6667, 0.6667, 0.2687], ["H", 0.6667, 0.1667, 0.2687], ["H", 0.8333, 0.5, 0.2687], ["H", 0.0, 0.8333, 0.2687], ["H", 1.0, 0.3333, 0.2687], ["O", 0.1515, 0.149, 0.7193], ["Zr", 0.6614, 0.9955, 0.6945], ["Zr", 0.665, 0.7544, 0.8059], ["Zr", 0.1502, 0.4791, 0.7467], ["O", 0.3886, 0.3311, 0.7751], ["Zr", 0.1978, 0.1313, 0.8684], ["O", 0.9846, 0.5173, 0.9586], ["O", 0.1103, 0.97, 0.9033], ["O", 0.2927, 0.4977, 0.7184], ["O", 0.819, 0.8255, 0.8983], ["O", 0.2189, 0.2545, 0.832], ["O", 0.652, 0.1474, 0.7244], ["O", 0.3093, 0.7434, 0.9093], ["O", 0.8312, 0.1446, 0.6679], ["Zr", 0.3661, 0.7001, 0.8659], ["O", 0.5354, 0.1322, 0.8208], ["O", 0.6511, 0.8246, 0.6695], ["O", 0.5005, 0.5181, 0.6666], ["Zr", 0.0075, 0.1802, 0.6944], ["Zr", 0.5846, 0.5714, 0.8716], ["O", 0.9595, 0.6642, 0.9071], ["O", 0.8265, 0.6569, 0.9589], ["O", 0.344, 0.6775, 0.9617], ["O", 0.5041, 0.6707, 0.8984], ["La", 0.811, 0.7948, 0.705], ["O", 0.8445, 0.8278, 0.7844], ["Zr", 0.9511, 0.8344, 0.9322], ["Zr", 0.5042, 0.1766, 0.6938], ["O", 0.5295, 0.1776, 0.9094], ["O", 0.4898, 0.8804, 0.852], ["O", 0.8401, 0.174, 0.9594], ["O", 0.3372, 0.153, 0.9577], ["La", 0.9968, 0.0636, 0.8025], ["O", 0.234, 0.4834, 0.7885], ["O", 0.6595, 0.327, 0.9581], ["O", 0.9822, 0.3055, 0.7294], ["Zr", 0.7234, 0.4741, 0.8181], ["Zr", 0.1837, 0.6717, 0.684], ["O", 0.9831, 0.9932, 0.9592], ["N", 0.4568, 0.5994, 0.8402], ["O", 0.6543, 0.8032, 0.962], ["Zr", 0.2869, 0.1558, 0.7488], ["O", 0.5944, 0.6284, 0.7288], ["Zr", 0.7863, 0.9788, 0.8784], ["La", 0.9968, 0.7581, 0.8587], ["O", 0.7469, 0.6604, 0.8435], ["N", 0.7996, 0.5357, 0.7288], ["Zr", 0.4632, 0.6258, 0.695], ["O", 0.8313, 0.6627, 0.6657], ["Zr", 0.1003, 0.5568, 0.8117], ["Zr", 0.1707, 0.9808, 0.6914], ["Zr", 0.8153, 0.5001, 0.9306], ["O", 0.048, 0.9717, 0.8427], ["Zr", 0.6376, 0.0287, 0.8211], ["Zr", 0.8021, 0.2847, 0.7568], ["Zr", 0.8219, 0.4972, 0.6855], ["O", 0.5265, 0.3878, 0.8448], ["Zr", 0.9203, 0.3099, 0.8716], ["N", 0.9707, 0.1505, 0.8834], ["La", 0.3103, 0.9633, 0.9213], ["O", 0.2101, 0.7396, 0.7861], ["O", 0.6926, 0.3668, 0.7792], ["O", 0.6366, 0.4756, 0.9066], ["O", 0.4952, 0.8229, 0.716], ["O", 0.7649, 0.3919, 0.8535], ["O", 0.3005, 0.2776, 0.9041], ["O", 0.0146, 0.3737, 0.8331], ["O", 0.3379, 0.1448, 0.6669], ["O", 0.4712, 0.4601, 0.9604], ["O", 0.9805, 0.4658, 0.7719], ["La", 0.0179, 0.7475, 0.7643], ["O", 0.1493, 0.0174, 0.7782], ["O", 0.5088, 0.9864, 0.9573], ["O", 0.7667, 0.9312, 0.8333], ["N", 0.3288, 0.0202, 0.725], ["O", 0.1337, 0.3146, 0.666], ["O", 0.6051, 0.5521, 0.7926], ["O", 0.173, 0.6638, 0.729], ["O", 0.5237, 0.0236, 0.6677], ["O", 0.1054, 0.4325, 0.9026], ["O", 0.3452, 0.0846, 0.8675], ["O", 0.0082, 0.0044, 0.6695], ["O", 0.7847, 0.1514, 0.7871], ["Zr", 0.4643, 0.3244, 0.9326], ["Zr", 0.5171, 0.7916, 0.9349], ["N", 0.7207, 0.1335, 0.8624], ["O", 0.1757, 0.6656, 0.8504], ["O", 0.1351, 0.8344, 0.9564], ["O", 0.9371, 0.6125, 0.8144], ["Zr", 0.3685, 0.4218, 0.8118], ["La", 0.3996, 0.875, 0.7547], ["La", 0.0775, 0.2107, 0.9311], ["O", 0.3393, 0.6633, 0.6642], ["O", 0.5636, 0.8524, 0.791], ["O", 0.8244, 0.3365, 0.9111], ["N", 0.6594, 0.3313, 0.6684], ["Zr", 0.6075, 0.4699, 0.7486], ["O", 0.0035, 0.5106, 0.6677], ["O", 0.0238, 0.8434, 0.7201], ["O", 0.4842, 0.3035, 0.7245], ["Zr", 0.1617, 0.5604, 0.9361], ["Zr", 0.5678, 0.21, 0.862], ["Zr", 0.6845, 0.1542, 0.9333], ["O", 0.6557, 0.9743, 0.9128], ["N", 0.1768, 0.8298, 0.6665], ["O", 0.8278, 0.0091, 0.7168], ["O", 0.1615, 0.4015, 0.9616]]}, "structure_after_r2scan": {"lattice_angstrom": [[9.567, 5.524, 0.0], [-9.567, 5.524, 0.0], [0.0, 0.0, 44.847]], "sites_fractional": [["Ga", 0.9982, 0.497, 0.6222], ["Ga", 0.1688, 0.8324, 0.6252], ["Ga", 0.0018, 0.001, 0.6268], ["Ga", 0.1667, 0.3339, 0.6266], ["Ga", 0.3365, 0.6666, 0.621], ["Ga", 0.3351, 0.1658, 0.6257], ["Ga", 0.4999, 0.4995, 0.6268], ["Ga", 0.6656, 0.8312, 0.6266], ["Ga", 0.5021, 0.0025, 0.6258], ["Ga", 0.6687, 0.3334, 0.6284], ["Ga", 0.8347, 0.6667, 0.6254], ["Ga", 0.8346, 0.1666, 0.6259], ["N", 0.1667, 0.6651, 0.6098], ["N", 0.3356, 0.9998, 0.6109], ["N", 0.1684, 0.1669, 0.6121], ["N", 0.3331, 0.4965, 0.6106], ["N", 0.5041, 0.8373, 0.6109], ["N", 0.5018, 0.3336, 0.6125], ["N", 0.6674, 0.6669, 0.6119], ["N", 0.8336, 0.9976, 0.6123], ["N", 0.6696, 0.1689, 0.6116], ["N", 0.8315, 0.4994, 0.611], ["N", 0.0011, 0.8345, 0.6117], ["N", 0.9997, 0.3307, 0.6108], ["Ga", 0.1664, 0.667, 0.5668], ["Ga", 0.334, 0.0002, 0.5678], ["Ga", 0.167, 0.1667, 0.5684], ["Ga", 0.3331, 0.4981, 0.5675], ["Ga", 0.5019, 0.8354, 0.5675], ["Ga", 0.5007, 0.3336, 0.5686], ["Ga", 0.6666, 0.6668, 0.5682], ["Ga", 0.8335, 0.9995, 0.5684], ["Ga", 0.6674, 0.1677, 0.5683], ["Ga", 0.832, 0.4995, 0.5677], ["Ga", 1.0, 0.8338, 0.5681], ["Ga", 0.0, 0.3323, 0.5676], ["N", 0.0, 0.5, 0.5534], ["N", 0.1667, 0.8333, 0.5534], ["N", 0.0, 0.0, 0.5534], ["N", 0.1667, 0.3333, 0.5534], ["N", 0.3333, 0.6667, 0.5534], ["N", 0.3333, 0.1667, 0.5534], ["N", 0.5, 0.5, 0.5534], ["N", 0.6667, 0.8333, 0.5534], ["N", 0.5, 0.0, 0.5534], ["N", 0.6667, 0.3333, 0.5534], ["N", 0.8333, 0.6667, 0.5534], ["N", 0.8333, 0.1667, 0.5534], ["Ga", 0.0, 0.5, 0.5098], ["Ga", 0.1667, 0.8333, 0.5098], ["Ga", 0.0, 0.0, 0.5098], ["Ga", 0.1667, 0.3333, 0.5098], ["Ga", 0.3333, 0.6667, 0.5098], ["Ga", 0.3333, 0.1667, 0.5098], ["Ga", 0.5, 0.5, 0.5098], ["Ga", 0.6667, 0.8333, 0.5098], ["Ga", 0.5, 0.0, 0.5098], ["Ga", 0.6667, 0.3333, 0.5098], ["Ga", 0.8333, 0.6667, 0.5098], ["Ga", 0.8333, 0.1667, 0.5098], ["N", 0.1667, 0.6667, 0.4955], ["N", 0.3333, 1.0, 0.4955], ["N", 0.1667, 0.1667, 0.4955], ["N", 0.3333, 0.5, 0.4955], ["N", 0.5, 0.8333, 0.4955], ["N", 0.5, 0.3333, 0.4955], ["N", 0.6667, 0.6667, 0.4955], ["N", 0.8333, 1.0, 0.4955], ["N", 0.6667, 0.1667, 0.4955], ["N", 0.8333, 0.5, 0.4955], ["N", 0.0, 0.8333, 0.4955], ["N", 1.0, 0.3333, 0.4955], ["Ga", 0.1667, 0.6667, 0.4519], ["Ga", 0.3333, 1.0, 0.4519], ["Ga", 0.1667, 0.1667, 0.4519], ["Ga", 0.3333, 0.5, 0.4519], ["Ga", 0.5, 0.8333, 0.4519], ["Ga", 0.5, 0.3333, 0.4519], ["Ga", 0.6667, 0.6667, 0.4519], ["Ga", 0.8333, 1.0, 0.4519], ["Ga", 0.6667, 0.1667, 0.4519], ["Ga", 0.8333, 0.5, 0.4519], ["Ga", 0.0, 0.8333, 0.4519], ["Ga", 1.0, 0.3333, 0.4519], ["N", 0.0, 0.5, 0.4376], ["N", 0.1667, 0.8333, 0.4376], ["N", 0.0, 0.0, 0.4376], ["N", 0.1667, 0.3333, 0.4376], ["N", 0.3333, 0.6667, 0.4376], ["N", 0.3333, 0.1667, 0.4376], ["N", 0.5, 0.5, 0.4376], ["N", 0.6667, 0.8333, 0.4376], ["N", 0.5, 0.0, 0.4376], ["N", 0.6667, 0.3333, 0.4376], ["N", 0.8333, 0.6667, 0.4376], ["N", 0.8333, 0.1667, 0.4376], ["Ga", 0.0, 0.5, 0.394], ["Ga", 0.1667, 0.8333, 0.394], ["Ga", 0.0, 0.0, 0.394], ["Ga", 0.1667, 0.3333, 0.394], ["Ga", 0.3333, 0.6667, 0.394], ["Ga", 0.3333, 0.1667, 0.394], ["Ga", 0.5, 0.5, 0.394], ["Ga", 0.6667, 0.8333, 0.394], ["Ga", 0.5, 0.0, 0.394], ["Ga", 0.6667, 0.3333, 0.394], ["Ga", 0.8333, 0.6667, 0.394], ["Ga", 0.8333, 0.1667, 0.394], ["N", 0.1667, 0.6667, 0.3797], ["N", 0.3333, 1.0, 0.3797], ["N", 0.1667, 0.1667, 0.3797], ["N", 0.3333, 0.5, 0.3797], ["N", 0.5, 0.8333, 0.3797], ["N", 0.5, 0.3333, 0.3797], ["N", 0.6667, 0.6667, 0.3797], ["N", 0.8333, 1.0, 0.3797], ["N", 0.6667, 0.1667, 0.3797], ["N", 0.8333, 0.5, 0.3797], ["N", 0.0, 0.8333, 0.3797], ["N", 1.0, 0.3333, 0.3797], ["H", 0.3333, 1.0, 0.357], ["H", 0.1667, 0.1667, 0.357], ["H", 0.3333, 0.5, 0.357], ["H", 0.5, 0.8333, 0.357], ["H", 0.6667, 0.6667, 0.357], ["H", 0.6667, 0.1667, 0.357], ["H", 0.8333, 0.5, 0.357], ["H", 0.0, 0.8333, 0.357], ["H", 1.0, 0.3333, 0.357], ["Ga", 0.997, 0.5011, 0.0006], ["Ga", 0.1627, 0.8337, 0.9977], ["Ga", 0.9981, 0.002, 0.0006], ["Ga", 0.169, 0.3468, 0.0008], ["Ga", 0.3372, 0.6698, 0.0027], ["Ga", 0.3327, 0.166, 0.9984], ["Ga", 0.4992, 0.4991, 1.0], ["Ga", 0.6683, 0.8317, 0.0019], ["Ga", 0.501, 0.9985, 0.9988], ["Ga", 0.6652, 0.3327, 0.0002], ["Ga", 0.8309, 0.6664, 0.0005], ["Ga", 0.8353, 0.1678, 0.0004], ["N", 0.1661, 0.6688, 0.0137], ["N", 0.3324, 0.9986, 0.0127], ["N", 0.1676, 0.1734, 0.0124], ["N", 0.3371, 0.5037, 0.0157], ["N", 0.5029, 0.8368, 0.0152], ["N", 0.4984, 0.3306, 0.0142], ["N", 0.6654, 0.6632, 0.0152], ["N", 0.8332, 0.0012, 0.015], ["N", 0.666, 0.1664, 0.0138], ["N", 0.831, 0.4997, 0.0144], ["N", 0.9987, 0.8347, 0.0142], ["N", 0.9987, 0.3364, 0.015], ["Ga", 0.1663, 0.6674, 0.0576], ["Ga", 0.3333, 0.9996, 0.0569], ["Ga", 0.1673, 0.1679, 0.0571], ["Ga", 0.3343, 0.5003, 0.0586], ["Ga", 0.5007, 0.8346, 0.0583], ["Ga", 0.4997, 0.3328, 0.0576], ["Ga", 0.6664, 0.6656, 0.0582], ["Ga", 0.8334, 0.0003, 0.0582], ["Ga", 0.6662, 0.1664, 0.0575], ["Ga", 0.8328, 0.4998, 0.0579], ["Ga", 0.0001, 0.8333, 0.0576], ["Ga", 0.9997, 0.3337, 0.0582], ["N", 0.0, 0.5, 0.0722], ["N", 0.1667, 0.8333, 0.0722], ["N", 0.0, 0.0, 0.0722], ["N", 0.1667, 0.3333, 0.0722], ["N", 0.3333, 0.6667, 0.0722], ["N", 0.3333, 0.1667, 0.0722], ["N", 0.5, 0.5, 0.0722], ["N", 0.6667, 0.8333, 0.0722], ["N", 0.5, 0.0, 0.0722], ["N", 0.6667, 0.3333, 0.0722], ["N", 0.8333, 0.6667, 0.0722], ["N", 0.8333, 0.1667, 0.0722], ["Ga", 0.0, 0.5, 0.1158], ["Ga", 0.1667, 0.8333, 0.1158], ["Ga", 0.0, 0.0, 0.1158], ["Ga", 0.1667, 0.3333, 0.1158], ["Ga", 0.3333, 0.6667, 0.1158], ["Ga", 0.3333, 0.1667, 0.1158], ["Ga", 0.5, 0.5, 0.1158], ["Ga", 0.6667, 0.8333, 0.1158], ["Ga", 0.5, 0.0, 0.1158], ["Ga", 0.6667, 0.3333, 0.1158], ["Ga", 0.8333, 0.6667, 0.1158], ["Ga", 0.8333, 0.1667, 0.1158], ["N", 0.1667, 0.6667, 0.1301], ["N", 0.3333, 1.0, 0.1301], ["N", 0.1667, 0.1667, 0.1301], ["N", 0.3333, 0.5, 0.1301], ["N", 0.5, 0.8333, 0.1301], ["N", 0.5, 0.3333, 0.1301], ["N", 0.6667, 0.6667, 0.1301], ["N", 0.8333, 1.0, 0.1301], ["N", 0.6667, 0.1667, 0.1301], ["N", 0.8333, 0.5, 0.1301], ["N", 0.0, 0.8333, 0.1301], ["N", 1.0, 0.3333, 0.1301], ["Ga", 0.1667, 0.6667, 0.1737], ["Ga", 0.3333, 1.0, 0.1737], ["Ga", 0.1667, 0.1667, 0.1737], ["Ga", 0.3333, 0.5, 0.1737], ["Ga", 0.5, 0.8333, 0.1737], ["Ga", 0.5, 0.3333, 0.1737], ["Ga", 0.6667, 0.6667, 0.1737], ["Ga", 0.8333, 1.0, 0.1737], ["Ga", 0.6667, 0.1667, 0.1737], ["Ga", 0.8333, 0.5, 0.1737], ["Ga", 0.0, 0.8333, 0.1737], ["Ga", 1.0, 0.3333, 0.1737], ["N", 0.0, 0.5, 0.188], ["N", 0.1667, 0.8333, 0.188], ["N", 0.0, 0.0, 0.188], ["N", 0.1667, 0.3333, 0.188], ["N", 0.3333, 0.6667, 0.188], ["N", 0.3333, 0.1667, 0.188], ["N", 0.5, 0.5, 0.188], ["N", 0.6667, 0.8333, 0.188], ["N", 0.5, 0.0, 0.188], ["N", 0.6667, 0.3333, 0.188], ["N", 0.8333, 0.6667, 0.188], ["N", 0.8333, 0.1667, 0.188], ["Ga", 0.0, 0.5, 0.2316], ["Ga", 0.1667, 0.8333, 0.2316], ["Ga", 0.0, 0.0, 0.2316], ["Ga", 0.1667, 0.3333, 0.2316], ["Ga", 0.3333, 0.6667, 0.2316], ["Ga", 0.3333, 0.1667, 0.2316], ["Ga", 0.5, 0.5, 0.2316], ["Ga", 0.6667, 0.8333, 0.2316], ["Ga", 0.5, 0.0, 0.2316], ["Ga", 0.6667, 0.3333, 0.2316], ["Ga", 0.8333, 0.6667, 0.2316], ["Ga", 0.8333, 0.1667, 0.2316], ["N", 0.1667, 0.6667, 0.2459], ["N", 0.3333, 1.0, 0.2459], ["N", 0.1667, 0.1667, 0.2459], ["N", 0.3333, 0.5, 0.2459], ["N", 0.5, 0.8333, 0.2459], ["N", 0.5, 0.3333, 0.2459], ["N", 0.6667, 0.6667, 0.2459], ["N", 0.8333, 1.0, 0.2459], ["N", 0.6667, 0.1667, 0.2459], ["N", 0.8333, 0.5, 0.2459], ["N", 0.0, 0.8333, 0.2459], ["N", 1.0, 0.3333, 0.2459], ["H", 0.3333, 1.0, 0.2687], ["H", 0.1667, 0.1667, 0.2687], ["H", 0.3333, 0.5, 0.2687], ["H", 0.5, 0.8333, 0.2687], ["H", 0.6667, 0.6667, 0.2687], ["H", 0.6667, 0.1667, 0.2687], ["H", 0.8333, 0.5, 0.2687], ["H", 0.0, 0.8333, 0.2687], ["H", 1.0, 0.3333, 0.2687], ["O", 0.1572, 0.1523, 0.7195], ["Zr", 0.671, 0.0073, 0.6939], ["Zr", 0.6596, 0.7398, 0.8086], ["Zr", 0.1246, 0.4888, 0.7465], ["O", 0.3761, 0.3193, 0.7741], ["Zr", 0.2122, 0.1292, 0.8669], ["O", 0.993, 0.5183, 0.9589], ["O", 0.1297, 0.9971, 0.9063], ["O", 0.2776, 0.5823, 0.7166], ["O", 0.8445, 0.8343, 0.8987], ["O", 0.212, 0.241, 0.8302], ["O", 0.6491, 0.1433, 0.725], ["O", 0.3154, 0.7441, 0.9097], ["O", 0.839, 0.1473, 0.667], ["Zr", 0.3585, 0.6869, 0.8667], ["O", 0.5366, 0.1143, 0.8214], ["O", 0.6466, 0.8245, 0.6689], ["O", 0.493, 0.5211, 0.6669], ["Zr", 0.0127, 0.1793, 0.6949], ["Zr", 0.5487, 0.5289, 0.8715], ["O", 0.9759, 0.6704, 0.908], ["O", 0.8366, 0.6621, 0.9589], ["O", 0.3496, 0.6776, 0.9617], ["O", 0.4984, 0.6526, 0.8991], ["La", 0.7967, 0.7849, 0.706], ["O", 0.8337, 0.8139, 0.7857], ["Zr", 0.9668, 0.8413, 0.9334], ["Zr", 0.5067, 0.1799, 0.6934], ["O", 0.539, 0.1781, 0.9094], ["O", 0.4981, 0.8645, 0.8539], ["O", 0.8419, 0.1748, 0.9597], ["O", 0.3365, 0.1631, 0.9568], ["La", 0.9916, 0.0519, 0.8026], ["O", 0.2156, 0.4663, 0.7867], ["O", 0.6666, 0.3328, 0.9579], ["O", 0.9762, 0.2997, 0.73], ["Zr", 0.7155, 0.4606, 0.8175], ["Zr", 0.171, 0.6533, 0.6836], ["O", 0.9914, 0.0001, 0.9594], ["N", 0.4349, 0.5742, 0.8408], ["O", 0.6596, 0.8042, 0.9619], ["Zr", 0.2813, 0.1406, 0.7491], ["O", 0.5597, 0.6126, 0.729], ["Zr", 0.7994, 0.9789, 0.8799], ["La", 0.9741, 0.7467, 0.8593], ["O", 0.7237, 0.6387, 0.8453], ["N", 0.783, 0.5608, 0.7303], ["Zr", 0.4618, 0.6422, 0.693], ["O", 0.8347, 0.6577, 0.667], ["Zr", 0.0919, 0.55, 0.8116], ["Zr", 0.1681, 0.9723, 0.6911], ["Zr", 0.827, 0.5044, 0.9306], ["O", 0.0547, 0.9668, 0.8442], ["Zr", 0.6402, 0.0142, 0.8235], ["Zr", 0.7924, 0.2621, 0.7595], ["Zr", 0.8367, 0.5061, 0.6905], ["O", 0.5255, 0.3619, 0.8447], ["Zr", 0.9297, 0.3089, 0.8726], ["N", 0.9827, 0.1546, 0.8848], ["La", 0.3201, 0.9654, 0.9211], ["O", 0.1939, 0.6894, 0.7735], ["O", 0.6819, 0.3524, 0.7786], ["O", 0.6523, 0.4784, 0.9065], ["O", 0.5166, 0.8388, 0.7166], ["O", 0.7709, 0.3825, 0.8513], ["O", 0.3419, 0.3036, 0.8995], ["O", 0.0269, 0.3768, 0.8343], ["O", 0.3389, 0.1423, 0.667], ["O", 0.4834, 0.4689, 0.9598], ["O", 0.9572, 0.4423, 0.7749], ["La", 0.9988, 0.7339, 0.7617], ["O", 0.1385, 0.0011, 0.7776], ["O", 0.5155, 0.993, 0.9569], ["O", 0.7725, 0.9212, 0.8353], ["N", 0.3253, 0.006, 0.7247], ["O", 0.1407, 0.3213, 0.667], ["O", 0.5903, 0.5388, 0.7933], ["O", 0.0451, 0.5941, 0.7206], ["O", 0.528, 0.0275, 0.6671], ["O", 0.1229, 0.4463, 0.9003], ["O", 0.3497, 0.0692, 0.8677], ["O", 0.0131, 0.0079, 0.6689], ["O", 0.7867, 0.1298, 0.7887], ["Zr", 0.484, 0.3317, 0.9332], ["Zr", 0.5216, 0.782, 0.9338], ["N", 0.729, 0.1285, 0.8638], ["O", 0.1849, 0.6762, 0.8467], ["O", 0.1447, 0.8395, 0.9567], ["O", 0.9321, 0.6097, 0.8141], ["Zr", 0.344, 0.4133, 0.8087], ["La", 0.4141, 0.8743, 0.7549], ["La", 0.1098, 0.2121, 0.9301], ["O", 0.338, 0.6688, 0.6619], ["O", 0.5605, 0.8396, 0.793], ["O", 0.8348, 0.3399, 0.9112], ["N", 0.6742, 0.338, 0.6709], ["Zr", 0.5883, 0.4653, 0.7487], ["O", 0.0, 0.5049, 0.6638], ["O", 0.0146, 0.8521, 0.72], ["O", 0.477, 0.2933, 0.7247], ["Zr", 0.1684, 0.5598, 0.9361], ["Zr", 0.5722, 0.2021, 0.8619], ["Zr", 0.6933, 0.15, 0.9321], ["O", 0.6613, 0.9664, 0.9132], ["N", 0.1719, 0.821, 0.6669], ["O", 0.8322, 0.0103, 0.716], ["O", 0.168, 0.3983, 0.9608]]}, "definitions": "The barrier for holes is the channel's valence edge less the insulator's, and that for electrons is the insulator's conduction edge less the channel's. By our own rule, the glass's valence edge passes over one filled level for every 20 anions, which in oxides usually puts it 0.2 to 0.7 eV under the highest, and with nitrogen can put it further. Its conduction edge passes over up to as many empty levels that are spread over fewer than ten atoms.", "run_times": ["r²SCAN and HSE06 on the channel's crystal (4 atoms): 11 s on 16 vCPUs (Intel Xeon).", "melt, quench and vibrations of the glass with PET-MAD, 6 runs (98 atoms): 2,996 to 3,980 s each on 4 vCPUs (AMD EPYC).", "r²SCAN relaxation of the glass in the DFT code, 6 runs (98 atoms): 224 to 874 s each on 16 vCPUs (Intel Xeon).", "levels of the glass in the DFT code, once with HSE06 and twice with dielectric-dependent PBE0, 6 runs (98 atoms): 295 to 595 s each on 16 vCPUs (Intel Xeon).", "melt and quench of the insulator on the channel with PET-MAD, 10 runs (275 atoms): 1,145 to 1,849 s each on 16 vCPUs (AMD EPYC).", "r²SCAN relaxation of the stack in the DFT code, 10 runs (365 atoms): 373 to 1,210 s each on 16 vCPUs (Intel Xeon)."]}